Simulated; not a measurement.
{"formula": "K2FeGe3Se8", "space_group": "P2_1", "property": "a calculation that gave no result", "of": "relaxed structure and ground state", "method": {"name": "rVV10", "program": "VASP 6.6.1", "in_general": "The crystal is relaxed with density functional theory in VASP, a plane-wave PAW code, using rVV10, a nonlocal van der Waals functional, with spin. DFT starts from a learned potential's guess (PET-MAD or PET-OMat) where that lies near the starting structure, and from the starting structure too where the guess goes far. A few collinear magnetic orders are tried wherever a moment survives, and the relaxation keeps the starting symmetry unless such an order lowers it. All this is at 0 K, for perfectly ordered crystals, without zero-point energy, spin–orbit coupling or a Hubbard U. VASP gives the energies, forces and stresses, and our own optimiser moves the atoms and the cell, with the stress corrected for the finite cutoff."}, "notes": ["Its times may leave out other runs that it had begun."], "structure": {"relaxed_in": null, "starting_structure": "a calculated one from the Materials Project", "before_relaxation": {"space_group": "P2_1", "cell": {"a": 7.582, "b": 12.625, "c": 17.846, "beta": 95.96}, "sites": [["K", "2a", 0.2229, 0, 0.0796], ["K", "2a", 0.2371, 0.6272, 0.5769], ["K", "2a", 0.2416, 0.6771, 0.2055], ["K", "2a", 0.258, 0.961, 0.6949], ["Fe", "2a", 0.0072, 0.3177, 0.0915], ["Fe", "2a", 0.4475, 0.8212, 0.3933], ["Ge", "2a", 0.0466, 0.2978, 0.5969], ["Ge", "2a", 0.2521, 0.2724, 0.9267], ["Ge", "2a", 0.2663, 0.2475, 0.2649], ["Ge", "2a", 0.2718, 0.3609, 0.4273], ["Ge", "2a", 0.3112, 0.3852, 0.7688], ["Ge", "2a", 0.4876, 0.8374, 0.8935], ["Se", "2a", 0.0084, 0.8927, 0.5247], ["Se", "2a", 0.0278, 0.1772, 0.1863], ["Se", "2a", 0.0289, 0.7333, 0.034], ["Se", "2a", 0.0569, 0.4449, 0.6875], ["Se", "2a", 0.2132, 0.6924, 0.3937], ["Se", "2a", 0.2235, 0.943, 0.8922], ["Se", "2a", 0.2246, 0.4322, 0.2998], ["Se", "2a", 0.2452, 0.4403, 0.0973], ["Se", "2a", 0.2774, 0.1991, 0.8014], ["Se", "2a", 0.2897, 0.4571, 0.894], ["Se", "2a", 0.2993, 0.1762, 0.3925], ["Se", "2a", 0.3161, 0.1976, 0.6], ["Se", "2a", 0.4106, 0.922, 0.2736], ["Se", "2a", 0.4441, 0.7281, 0.7779], ["Se", "2a", 0.4829, 0.9402, 0.5033], ["Se", "2a", 0.4987, 0.2022, 0.0069]]}}, "notes_on_the_results": {"notes": ["The electrons settled in another state when the bands were calculated."]}, "run_times": {"this_calculation": ["The learned potential PET-OMat, first guess at the structure, which DFT may not use (56 atoms): 21 s on 4 vCPUs (AMD EPYC).", "VASP, rVV10 single point, 9 runs (56 atoms): from 11 min (4 k-points, spin-polarised, light settings) to 8.9 h (36 k-points, spin-polarised) on 32 vCPUs, summing to 22 h.", "The learned potential PET-OMat, finite-difference Hessian to precondition DFT's relaxation, 3 runs (56 atoms): 25 to 31 s each on 4 vCPUs (AMD EPYC), summing to 84 s.", "VASP, rVV10 relaxation, 3 runs (56 atoms, spin-polarised): from 4.3 h (6 k-points, 7 steps) to 8.2 h (16 k-points, 8 steps) on 32 vCPUs, summing to 18 h.", "VASP, rVV10 single point, unfinished (56 atoms, 36 k-points, spin-polarised): 10 h on 32 vCPUs (Intel Xeon).", "VASP, rVV10 single point with band energies, 2 runs (56 atoms, 36 k-points, spin-polarised): 8.9 h (bands at 100 k-points) and 8.9 h (bands at 78 k-points) on 32 vCPUs (Intel Xeon).", "VASP, rVV10 single point with band energies, unfinished (56 atoms, 36 k-points, spin-polarised): 10 h on 32 vCPUs (Intel Xeon).", "Together these used 2493 vCPU-hours."]}}